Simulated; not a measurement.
{"formula": "Sr6As2NS", "space_group": "P2_1/c", "property": "electric field gradients and quadrupole couplings", "method": {"name": "r²SCAN+rVV10", "program": "dft", "known_error": "In our tests on 74 crystals, none a known magnet or with a U, 83 quadrupole couplings lay typically 10% from the measured ones, but small ones can be far off, and in four salts with nearly degenerate d orbitals Fe's Mössbauer splittings were mostly 1.6 to 3 times too large."}, "notes": ["The gradients are for atoms at rest. Vzz is the tensor's principal value of largest size. A coupling is the size of eQVzz/h, for the isotope's tabulated quadrupole moment Q (Stone, IAEA, INDC(NDS)-0833, 2021). A site's number counts its element's sites in the structure's order.", "The gradients are those of the magnetic state, whose order, uneven filling of the orbitals or slight distortion can give a site a gradient or an asymmetry that the structure's symmetry forbids. Where it makes a site's atoms differ, the largest is given. An NQR line leaves out the hyperfine field of that order, which would split it."], "caution": "Some of these results are doubtful; see the notes after them.", "values": {"sites": {"Sr1": {"Vzz_1e21_V_per_m2": 8.48, "asymmetry": 0.94, "isotope": "87Sr", "quadrupole_coupling_size_MHz": 62.6, "highest_NQR_line_MHz": 9.63}, "Sr2": {"Vzz_1e21_V_per_m2": -10.2, "asymmetry": 0.18, "isotope": "87Sr", "quadrupole_coupling_size_MHz": 75.0, "highest_NQR_line_MHz": 12.5}, "Sr3": {"Vzz_1e21_V_per_m2": -8.39, "asymmetry": 0.13, "isotope": "87Sr", "quadrupole_coupling_size_MHz": 61.9, "highest_NQR_line_MHz": 10.3}, "As": {"Vzz_1e21_V_per_m2": -4.08, "asymmetry": 0.43, "Vzz_axis": "towards a neighbouring Sr", "isotope": "75As", "quadrupole_coupling_size_MHz": 30.7, "highest_NQR_line_MHz": 15.8}, "N": {"Vzz_1e21_V_per_m2": -1.4, "asymmetry": 0.78, "isotope": "14N", "quadrupole_coupling_size_MHz": 0.692, "highest_NQR_line_MHz": 0.654}, "S": {"Vzz_1e21_V_per_m2": -2.37, "asymmetry": 0.85, "isotope": "33S", "quadrupole_coupling_size_MHz": 3.97, "highest_NQR_line_MHz": 2.21}}}, "structure": {"cell": {"a": 7.08, "b": 7.965, "c": 12.489, "beta": 124.22}, "sites": [["Sr", "4e", 0.1144, 0.042, 0.2337], ["Sr", "4e", 0.2284, 0.7085, 0.0604], ["Sr", "4e", 0.3596, 0.175, 0.059], ["As", "4e", 0.2889, 0.0926, 0.7487], ["N", "2a", 0, 0, 0], ["S", "2d", 0.5, 0, 0.5]], "relaxed_in": "r²SCAN+rVV10", "starting_structure": "a calculated one from the Alexandria database"}, "ground_state": {"method": "r²SCAN+rVV10", "program": "dft", "energy_above_hull_meV_per_atom": 77, "magnetic_order": "ferromagnetic", "kind_of_order_is_decided_in_this_method": false}, "notes_on_the_results": {"notes": ["By Löwdin's projections, As's p orbital along the axis of Vzz holds 1.36 electrons, and the two across it 1.34 each on average. These counts move charge from anions to cations, so they compare only between sites with like neighbours, and to about 0.03 electron. In our tests an imbalance of under 0.2 electron followed the gradient poorly.", "At Sr1, Sr2, Sr3, N and S, a coarser mesh of k-points may change the gradient by up to a quarter, or by 0.04 × 10²¹ V/m² where it is small.", "Where the asymmetry is near 1, Vzz's sign and axis say little.", "The remaining notes are on the crystal's structure and ground state.", "The magnetic order is undecided, since a rougher run with opposed spins, which are slight within the atomic spheres, ended near or below parallel spins and wasn't followed up. DFT often gives a metal weak moments that the real one lacks, so this one's may not be real."]}, "run_times": {"this_property": ["r²SCAN+rVV10 single point with electric field gradients, 2 runs (20 atoms, spin-polarised): 2.5 min (160 k-points) and 3.7 min (336 k-points) on 16 vCPUs (Intel Xeon).", "r²SCAN+rVV10 single point (20 atoms, 160 k-points, spin-polarised): 3.8 min on 16 vCPUs (Intel Xeon).", "Together these used 2.7 vCPU-hours."]}}